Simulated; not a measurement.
{"formula": "ScCo3Ge2", "space_group": "P6/mmm", "property": "electric field gradients and quadrupole couplings", "method": {"name": "r²SCAN", "program": "dft", "known_error": "In our tests on 74 crystals, none a known magnet or with a U, 83 quadrupole couplings lay typically 10% from the measured ones, but small ones can be far off, and in four salts with nearly degenerate d orbitals Fe's Mössbauer splittings were mostly 1.6 to 3 times too large."}, "notes": ["The gradients are for atoms at rest. Vzz is the tensor's principal value of largest size. A coupling is the size of eQVzz/h, for the isotope's tabulated quadrupole moment Q (Stone, IAEA, INDC(NDS)-0833, 2021).", "The remaining notes are on the crystal's structure and ground state.", "r²SCAN puts the magnetic metals Cr, Fe and Co too low in energy beside many of their compounds, so one that has been made can seem unstable, most of all where that element is among its competing phases.", "r²SCAN can give a metal moments that are too large, or that the real one lacks, and can choose the wrong order."], "caution": "Some of these results are doubtful; see the notes after them.", "values": {"sites": {"Sc": {"Vzz_1e21_V_per_m2": 0.13, "asymmetry": 0.38, "Vzz_axis": "at right angles to c (towards a neighbouring Ge)", "isotope": "45Sc", "quadrupole_coupling_size_MHz": 0.703, "highest_NQR_line_MHz": 0.149}, "Co": {"Vzz_1e21_V_per_m2": 4.55, "asymmetry": 0.82, "isotope": "59Co", "quadrupole_coupling_size_MHz": 46.2, "highest_NQR_line_MHz": 9.18}, "Ge": {"Vzz_1e21_V_per_m2": -12.0, "asymmetry": 0.12, "isotope": "73Ge", "quadrupole_coupling_size_MHz": 57.0, "highest_NQR_line_MHz": 9.49}}}, "structure": {"cell": {"a": 5.08, "c": 3.678}, "sites": [["Sc", "1a", 0, 0, 0], ["Co", "3g", 0.5, 0, 0.5], ["Ge", "2c", "1/3", "2/3", 0]], "relaxed_in": "r²SCAN", "starting_structure": "a calculated one from the Alexandria database"}, "ground_state": {"method": "r²SCAN", "program": "dft", "energy_above_hull_meV_per_atom": 111, "magnetic_order": "antiferromagnetic", "kind_of_order_is_decided_in_this_method": false}, "notes_on_the_results": {"notes": ["At Co and Ge, a coarser mesh of k-points may change the gradient by up to a quarter, or by 0.04 × 10²¹ V/m² where it is small.", "The gradients are those of the magnetic state, whose order, uneven filling of the orbitals or slight distortion can give a site a gradient or an asymmetry that the structure's symmetry forbids. Where it makes a site's atoms differ, the largest is given. Vzz runs from −1.71 to +4.55 at Co. An NQR line leaves out the hyperfine field of that order, which would split it.", "Where the asymmetry is near 1, Vzz's sign and axis say little.", "The remaining notes are on the crystal's structure and ground state.", "The magnetic order is undecided, since the lowest states are too close to rank with confidence.", "In its magnetic order, a distortion strains the crystal by up to 0.8%, which is averaged out in the structure that is given."]}, "run_times": {"this_property": ["r²SCAN single point with electric field gradients, 2 runs (12 atoms, spin-polarised): 31 s (600 k-points) and 2.2 min (1,200 k-points) on 16 vCPUs."]}}